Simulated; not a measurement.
{"material": "Fd-3m ZrMo₂(111) on P-3m1 Ta₂C(0001)", "family": "joints between two conductors", "design": {"substrate": "Ta2C", "film": "ZrMo2", "fit": 1}, "method": "One abrupt interface between two stoichiometric slabs in vacuum, at 0 K, with the film strained to the substrate. Indices are on the axes of each space group's standard setting. Each crystal was relaxed beforehand in r²SCAN+rVV10 in VASP. The learned potential PET-MAD ranked its faces and endings, and with D3 chose the arrangement, and but for magnetic metals and some other magnets set the film's thinning and inner displacements and each slab's far face, which DFT holds as they are. r²SCAN+rVV10 in our DFT code (PAW, 480 eV, dipole correction) relaxed up to 6 Å on each side of the interface, and the same atoms of each slab alone, for up to three pairs of endings. The values are those of the pair with the highest work of separation less the cost of its two cuts, which is the potential's less what the bare slabs gain in DFT.", "check_against_measurements": {"summary": "The works were compared with published values for 30 pairs. The 6 pairs of solid elements, whose values rest on estimated surface energies, were 0.27 J/m² off (root mean square), but the 24 of a metal on a carbide, nitride or boride, mostly measured as liquid drops and then raised by 28% (the median by which the solid metals' calculated surface energies exceed their liquids' measured surface tensions), were 1.3 J/m² too high on average, and their differences hardly beat predicting none (1.15 against 1.26 J/m²). The work functions of 41 faces, nearly all of elements, were 0.31 eV off, and 0.11 eV too low on average. Works between other compounds, and the distance, are unchecked. About a fifth of the library was added after this comparison: most of its magnets, ordered alloys and semimetals, every crystal of over 24 atoms, and those with Pr, Nd or a noble gas.", "properties": {"work of separation": {"bar": "missed, with an error in a change of 1.18 J/m², against a bar of 0.45 and 1.44 for predicting no change", "least_change_taken_as_resolved": "1.45 J/m²"}, "contact potential": {"bar": "missed, with an error in a change of 0.41 eV, against a bar of 0.30 and 0.82 for predicting no change", "least_change_taken_as_resolved": "0.45 eV"}}}, "warnings": ["Nothing tests how far the two crystals would react in time, or whether this interface could be grown. Other faces, endings or oxygen contents can give very different values."], "substrate": {"formula": "Ta2C", "space_group": "P-3m1", "lattice_lengths_A": [3.103, 3.103, 4.935], "face": "(0001)", "cells_in_the_ending": 1, "outer_planes_before_relaxing": "Ta, C at 1.3 Å, Ta at 2.5 Å", "on_the_relaxed_bare_face": "each element's outermost atom lies at a depth of 0.0 Å for Ta and 1.2 Å for C", "bare_work_function_eV": 5.05}, "film": {"formula": "ZrMo2", "space_group": "Fd-3m", "lattice_lengths_A": [7.587, 7.587, 7.587], "face": "(111)", "cells_in_the_ending": 1, "outer_planes_before_relaxing": "Mo₃, Zr at 1.6 Å, Mo at 2.2 Å, Zr at 2.7 Å", "on_the_relaxed_bare_face": "each element's outermost atom lies at a depth of 0.0 Å for Mo and 1.5 Å for Zr", "note": "The lattice lengths are the unstrained crystal's, and the bare levels the strained film's.", "bare_work_function_eV": 4.72}, "fit": "1 cell of ZrMo₂(111) on 3 of Ta₂C(0001), with [1-10] along [1-100], in 25.0 Å² and 45 atoms; the film is strained by +0.2% and +0.2% in the plane and −0.3% along its normal", "values": {"work_of_separation_J_per_m2": 6.31, "shortest_distance_across_A": 2.8, "contact_potential_eV": -0.33}, "standard_errors": {}, "definitions": {"work_of_separation_J_per_m2": "The energy to part the interface into two relaxed slabs, with the film still strained.", "shortest_distance_across_A": "The shortest distance between an atom of the substrate and one of the film.", "contact_potential_eV": "The film's work function less the substrate's, on the bare faces that join."}, "search": ["the learned potential PET-MAD, with D3's dispersion, relaxed 30 placings of 3 pairs of endings, and has a work of separation of 6.54 J/m² for this one", "Ta₂C ends, before relaxing and in one cell of its face, in Ta, C at 1.3 Å, Ta at 2.5 Å", "ZrMo₂ ends, before relaxing and in one cell of its face, in Mo₃, Zr at 1.6 Å, Mo at 2.2 Å, Zr at 2.7 Å"], "other_endings": ["in the same DFT with ZrMo₂ ending in Zr, Mo at 0.5 Å, Zr at 1.1 Å, Mo₃ at 2.7 Å, which ranks 1.45 J/m² behind: contact potential −1.60 eV and work of separation 4.91 J/m², with a bare work function of 3.45 eV for ZrMo₂ and Mo–Ta nearest across (its joined cell's furthest atom, of Zr, moved 0.38 Å)"], "bonding": "shortest distance across 2.80 Å (Mo–Ta, the film's atom first); contacts within 1.17 times their covalent radii and 0.7 Å of both atoms' shortest: Mo–Ta 48.0 per nm² at 2.80–3.42 Å, Zr–Ta 4.0 per nm² at 3.66 Å", "structure": {"cell_A": [[0.0, 5.374, 0.0], [-4.654, -2.687, 0.0], [0.0, 0.0, 40.32]], "symbols": "Ta C Ta Ta C Ta Ta C Ta Ta C Ta Ta C Ta Ta C Ta Ta C Ta Ta C Ta Ta C Ta Zr Mo Zr Mo Mo Mo Zr Mo Zr Mo Mo Mo Zr Mo Zr Mo Mo Mo", "substrate_atoms": 27, "positions_from_the_learned_potential_A": [[-1.55, 0.9, 7.29], [-3.1, 0.0, 8.56], [-3.1, 1.8, 9.8], [-1.55, 0.9, 12.22], [-3.1, -0.0, 13.47], [-3.1, 1.79, 14.72], [-1.54, 0.9, 17.13], [-3.13, -0.02, 18.38], [-3.1, 1.79, 19.57], [-3.1, -1.79, 7.29], [-4.65, -2.68, 8.56], [-4.65, -0.89, 9.8], [-3.1, -1.79, 12.22], [0.0, 0.0, 13.47], [0.0, 1.79, 14.72], [-3.11, -1.79, 17.13], [-4.65, -2.65, 18.38], [-4.65, -0.9, 19.85], [-4.65, 0.9, 7.29], [-1.55, 2.69, 8.56], [-1.55, -0.89, 9.8], [0.0, 3.58, 12.22], [-1.55, 2.69, 13.47], [-1.55, 4.48, 14.72], [-4.65, 0.88, 17.13], [-1.52, 2.66, 18.38], [-1.55, 4.48, 19.54], [-4.65, -0.9, 33.03], [-3.1, 1.79, 32.56], [-1.55, 4.47, 32.1], [-3.88, 3.13, 30.5], [-1.55, 1.79, 30.5], [-3.88, 0.44, 30.5], [-1.56, 4.47, 28.87], [-0.01, 1.79, 28.34], [-3.11, 1.79, 27.79], [-0.78, 3.12, 26.17], [-3.11, -0.9, 26.16], [-0.78, 0.44, 26.16], [-3.1, 1.78, 24.54], [-1.55, 4.47, 24.0], [-0.0, 1.79, 23.44], [-2.32, 0.47, 21.88], [-4.63, 1.76, 21.88], [-2.35, 3.12, 21.88]], "relaxed_positions_A": [[-1.55, 0.9, 7.29], [-3.1, 0.0, 8.56], [-3.1, 1.8, 9.8], [-1.55, 0.9, 12.22], [-3.1, 0.0, 13.47], [-3.1, 1.79, 14.72], [-1.54, 0.9, 17.16], [-3.13, -0.01, 18.39], [-3.1, 1.79, 19.6], [-3.1, -1.79, 7.29], [-4.65, -2.68, 8.56], [-4.65, -0.89, 9.8], [-3.1, -1.79, 12.22], [0.0, 0.0, 13.47], [0.0, 1.79, 14.72], [-3.12, -1.79, 17.16], [-4.65, -2.66, 18.39], [-4.65, -0.9, 19.86], [-4.65, 0.9, 7.29], [-1.55, 2.69, 8.56], [-1.55, -0.89, 9.8], [0.0, 3.58, 12.22], [-1.55, 2.69, 13.47], [-1.55, 4.48, 14.72], [-4.66, 0.88, 17.15], [-1.53, 2.67, 18.39], [-1.55, 4.48, 19.58], [-4.65, -0.89, 33.16], [-3.1, 1.79, 32.68], [-1.54, 4.48, 32.22], [-3.87, 3.14, 30.62], [-1.54, 1.79, 30.63], [-3.88, 0.44, 30.62], [-1.55, 4.48, 28.99], [-0.0, 1.79, 28.47], [-3.1, 1.79, 27.91], [-0.78, 3.13, 26.28], [-3.11, -0.9, 26.28], [-0.78, 0.45, 26.29], [-3.11, 1.78, 24.63], [-1.56, 4.47, 24.12], [-0.01, 1.78, 23.51], [-2.32, 0.46, 21.95], [-4.65, 1.77, 21.95], [-2.35, 3.13, 21.94]], "largest_force_eV_per_A": 0.015}, "run_times": ["structure search with the learned potential PET-MAD and D3 (45 atoms): 70 s on 16 vCPUs (AMD EPYC).", "r²SCAN+rVV10 relaxation of a slab in our DFT code, 5 runs (18 to 45 atoms): 55 to 114 s each on 16 vCPUs (AMD EPYC, Intel Xeon).", "r²SCAN+rVV10 single point of a slab in our DFT code, 5 runs (18 to 45 atoms): 39 to 144 s each on 16 vCPUs (AMD EPYC, Intel Xeon)."]}